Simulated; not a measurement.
{"series": "On the (10-14) face of a dichloride of the CdCl₂ type, a metal atom takes 1 acnac in exchange for the surface's halide", "what_changes": "the compound", "about": "These values are gathered from the members' own records, and the series may have further members that aren't given here. A pair of members is compared in the methods that have both. The methods disagree on it if two put it in opposite orders, each by more than any stated margin, and it's otherwise too close to tell if one is within that margin. Signs are counted likewise. A percentage is null where the mean size is within the margin. Agreement between methods doesn't show that they're right.", "quantities": [{"quantity": "the energy to take up the last ligand from its acid, in eV", "methods_and_checks": ["A model of a step in thermal atomic layer etching. Materials and reagents are varied systematically, so this pair needn't be a known or workable etch. Each value is the energy of its equation's right side less the left, so a large positive one is a very unfavourable step. What isn't in square brackets is a gas. Each gas is the one written molecule, though some would condense or form dimers, as those of Al and Ga do strongly. Plane-wave PAW DFT, with no zero-point terms. Learned potentials proposed the structures, r²SCAN+rVV10 converged them, and any other method is a single point on those. RPBE has no dispersion term, so can put a state that dispersion binds, as it does a large adsorbed molecule, far too high. This sort missed our check against the temperatures at which chlorosilanes and TiCl₄ begin to etch fluoride powders, which tests only an order. Over 17 cases, the energy of an atom's whole removal from one flat face in r²SCAN+rVV10 put 28 of 38 like pairs (74%) in the measured order, where the mark was 75% and chance gives 50%. Those cases rest on seven slabs, and no other ligand or sort of surface was tested. With two or more ligands on the atom, one search alone can miss a far lower form. "], "members": [{"member": "MgCl₂", "note": "[surface] + Hacnac → [Mg with 1 acnac] + HCl. acnac is 4-iminopent-2-en-2-olate.", "r²SCAN+rVV10": 0.09, "HSE06-D3(BJ)": 0.11, "rev-vdW-DF2": 0.1, "RPBE": 0.56, "ωB97M-V": -0.02}, {"member": "MnCl₂", "note": "[surface] + Hacnac → [Mn with 1 acnac] + HCl. acnac is 4-iminopent-2-en-2-olate.", "r²SCAN+rVV10": 0.3, "HSE06-D3(BJ)": 0.35, "rev-vdW-DF2": 0.33, "RPBE": 0.84, "ωB97M-V": 0.22}, {"member": "NiCl₂", "note": "[surface] + Hacnac → [Ni with 1 acnac] + HCl. acnac is 4-iminopent-2-en-2-olate.", "r²SCAN+rVV10": 0.0, "HSE06-D3(BJ)": 0.23, "rev-vdW-DF2": 0.02, "RPBE": 0.85, "ωB97M-V": 0.02}], "agreement": {"margin": 0.03, "all methods but RPBE": {"on_each_member's_sign": {"agree": 1, "disagree": 0, "too_close_to_tell": 2}, "on_each_pair's_order": {"agree": 2, "disagree": 1}}, "all methods": {"on_each_member's_sign": {"agree": 1, "disagree": 0, "too_close_to_tell": 2}, "on_each_pair's_order": {"agree": 1, "disagree": 1, "too_close_to_tell": 1}}, "HSE06-D3(BJ) against r²SCAN+rVV10": {"on_each_member's_sign": {"agree": 2, "disagree": 0, "too_close_to_tell": 1}, "on_each_pair's_order": {"agree": 2, "disagree": 1}, "mean_difference": 0.1, "mean_absolute_difference_as_percent_of_the_mean_size": 76.9, "mean_absolute_difference_in_changes_between_members_as_percent_of_their_mean_size": 70.0}, "rev-vdW-DF2 against r²SCAN+rVV10": {"on_each_member's_sign": {"agree": 2, "disagree": 0, "too_close_to_tell": 1}, "on_each_pair's_order": {"agree": 3, "disagree": 0}, "mean_difference": 0.02, "mean_absolute_difference_as_percent_of_the_mean_size": 15.4, "mean_absolute_difference_in_changes_between_members_as_percent_of_their_mean_size": 6.7}, "ωB97M-V against r²SCAN+rVV10": {"on_each_member's_sign": {"agree": 1, "disagree": 0, "too_close_to_tell": 2}, "on_each_pair's_order": {"agree": 2, "disagree": 1}, "mean_difference": -0.0567, "mean_absolute_difference_as_percent_of_the_mean_size": 53.8, "mean_absolute_difference_in_changes_between_members_as_percent_of_their_mean_size": 43.3}, "RPBE against r²SCAN+rVV10": {"on_each_member's_sign": {"agree": 2, "disagree": 0, "too_close_to_tell": 1}, "on_each_pair's_order": {"agree": 1, "disagree": 1, "too_close_to_tell": 1}, "mean_difference": 0.62, "mean_absolute_difference_as_percent_of_the_mean_size": 476.9, "mean_absolute_difference_in_changes_between_members_as_percent_of_their_mean_size": 126.7}}}, {"quantity": "the energy for the atom to leave with its ligands, in eV", "methods_and_checks": ["A model of a step in thermal atomic layer etching. Materials and reagents are varied systematically, so this pair needn't be a known or workable etch. Each value is the energy of its equation's right side less the left, so a large positive one is a very unfavourable step. What isn't in square brackets is a gas. Each gas is the one written molecule, though some would condense or form dimers, as those of Al and Ga do strongly. Plane-wave PAW DFT, with no zero-point terms. Learned potentials proposed the structures, r²SCAN+rVV10 converged them, and any other method is a single point on those. RPBE has no dispersion term, so can put a state that dispersion binds, as it does a large adsorbed molecule, far too high. This sort missed our check against the temperatures at which chlorosilanes and TiCl₄ begin to etch fluoride powders, which tests only an order. Over 17 cases, the energy of an atom's whole removal from one flat face in r²SCAN+rVV10 put 28 of 38 like pairs (74%) in the measured order, where the mark was 75% and chance gives 50%. Those cases rest on seven slabs, and no other ligand or sort of surface was tested. With two or more ligands on the atom, one search alone can miss a far lower form. "], "members": [{"member": "MgCl₂", "note": "[Mg with 1 acnac] → [vacancy] + MgCl(acnac).", "r²SCAN+rVV10": 2.83, "HSE06-D3(BJ)": 2.93, "rev-vdW-DF2": 2.55, "RPBE": 1.12, "ωB97M-V": 2.95}, {"member": "MnCl₂", "note": "[Mn with 1 acnac] → [vacancy] + MnCl(acnac).", "r²SCAN+rVV10": 2.46, "HSE06-D3(BJ)": 2.63, "rev-vdW-DF2": 1.97, "RPBE": 0.37, "ωB97M-V": 2.76}, {"member": "NiCl₂", "note": "[Ni with 1 acnac] → [vacancy] + NiCl(acnac). In r²SCAN+rVV10 another spin of NiCl(acnac) lies within 0.3 eV, which the other methods didn't calculate and may prefer.", "r²SCAN+rVV10": 3.02, "HSE06-D3(BJ)": 2.72, "rev-vdW-DF2": 2.45, "RPBE": 0.43, "ωB97M-V": 3.06}], "agreement": {"margin": 0.03, "all methods but RPBE": {"on_each_member's_sign": {"agree": 3, "disagree": 0}, "on_each_pair's_order": {"agree": 2, "disagree": 1}}, "all methods": {"on_each_member's_sign": {"agree": 3, "disagree": 0}, "on_each_pair's_order": {"agree": 2, "disagree": 1}}, "HSE06-D3(BJ) against r²SCAN+rVV10": {"on_each_member's_sign": {"agree": 3, "disagree": 0}, "on_each_pair's_order": {"agree": 2, "disagree": 1}, "mean_difference": -0.01, "mean_absolute_difference_as_percent_of_the_mean_size": 6.9, "mean_absolute_difference_in_changes_between_members_as_percent_of_their_mean_size": 83.9}, "rev-vdW-DF2 against r²SCAN+rVV10": {"on_each_member's_sign": {"agree": 3, "disagree": 0}, "on_each_pair's_order": {"agree": 2, "disagree": 1}, "mean_difference": -0.447, "mean_absolute_difference_as_percent_of_the_mean_size": 16.1, "mean_absolute_difference_in_changes_between_members_as_percent_of_their_mean_size": 51.8}, "ωB97M-V against r²SCAN+rVV10": {"on_each_member's_sign": {"agree": 3, "disagree": 0}, "on_each_pair's_order": {"agree": 3, "disagree": 0}, "mean_difference": 0.153, "mean_absolute_difference_as_percent_of_the_mean_size": 5.5, "mean_absolute_difference_in_changes_between_members_as_percent_of_their_mean_size": 46.4}, "RPBE against r²SCAN+rVV10": {"on_each_member's_sign": {"agree": 3, "disagree": 0}, "on_each_pair's_order": {"agree": 2, "disagree": 1}, "mean_difference": -2.13, "mean_absolute_difference_as_percent_of_the_mean_size": 76.9, "mean_absolute_difference_in_changes_between_members_as_percent_of_their_mean_size": 157.1}}}, {"quantity": "the energy of the whole removal from this site, in eV", "methods_and_checks": ["A model of a step in thermal atomic layer etching. Materials and reagents are varied systematically, so this pair needn't be a known or workable etch. Each value is the energy of its equation's right side less the left, so a large positive one is a very unfavourable step. What isn't in square brackets is a gas. Each gas is the one written molecule, though some would condense or form dimers, as those of Al and Ga do strongly. Plane-wave PAW DFT, with no zero-point terms. Learned potentials proposed the structures, r²SCAN+rVV10 converged them, and any other method is a single point on those. RPBE has no dispersion term, so can put a state that dispersion binds, as it does a large adsorbed molecule, far too high. This sort missed our check against the temperatures at which chlorosilanes and TiCl₄ begin to etch fluoride powders, which tests only an order. Over 17 cases, the energy of an atom's whole removal from one flat face in r²SCAN+rVV10 put 28 of 38 like pairs (74%) in the measured order, where the mark was 75% and chance gives 50%. Those cases rest on seven slabs, and no other ligand or sort of surface was tested. With two or more ligands on the atom, one search alone can miss a far lower form. "], "members": [{"member": "MgCl₂", "note": "[surface] + Hacnac → [vacancy] + MgCl(acnac) + HCl.", "r²SCAN+rVV10": 2.92, "HSE06-D3(BJ)": 3.04, "rev-vdW-DF2": 2.65, "RPBE": 1.68, "ωB97M-V": 2.93}, {"member": "MnCl₂", "note": "[surface] + Hacnac → [vacancy] + MnCl(acnac) + HCl.", "r²SCAN+rVV10": 2.76, "HSE06-D3(BJ)": 2.99, "rev-vdW-DF2": 2.3, "RPBE": 1.22, "ωB97M-V": 2.98}, {"member": "NiCl₂", "note": "[surface] + Hacnac → [vacancy] + NiCl(acnac) + HCl. In r²SCAN+rVV10 another spin of NiCl(acnac) lies within 0.3 eV, which the other methods didn't calculate and may prefer.", "r²SCAN+rVV10": 3.01, "HSE06-D3(BJ)": 2.95, "rev-vdW-DF2": 2.47, "RPBE": 1.28, "ωB97M-V": 3.08}], "agreement": {"margin": 0.03, "all methods but RPBE": {"on_each_member's_sign": {"agree": 3, "disagree": 0}, "on_each_pair's_order": {"agree": 0, "disagree": 3}}, "all methods": {"on_each_member's_sign": {"agree": 3, "disagree": 0}, "on_each_pair's_order": {"agree": 0, "disagree": 3}}, "HSE06-D3(BJ) against r²SCAN+rVV10": {"on_each_member's_sign": {"agree": 3, "disagree": 0}, "on_each_pair's_order": {"agree": 1, "disagree": 2}, "mean_difference": 0.0967, "mean_absolute_difference_as_percent_of_the_mean_size": 4.7, "mean_absolute_difference_in_changes_between_members_as_percent_of_their_mean_size": 116.0}, "rev-vdW-DF2 against r²SCAN+rVV10": {"on_each_member's_sign": {"agree": 3, "disagree": 0}, "on_each_pair's_order": {"agree": 2, "disagree": 1}, "mean_difference": -0.423, "mean_absolute_difference_as_percent_of_the_mean_size": 14.6, "mean_absolute_difference_in_changes_between_members_as_percent_of_their_mean_size": 108.0}, "ωB97M-V against r²SCAN+rVV10": {"on_each_member's_sign": {"agree": 3, "disagree": 0}, "on_each_pair's_order": {"agree": 2, "disagree": 1}, "mean_difference": 0.1, "mean_absolute_difference_as_percent_of_the_mean_size": 3.5, "mean_absolute_difference_in_changes_between_members_as_percent_of_their_mean_size": 84.0}, "RPBE against r²SCAN+rVV10": {"on_each_member's_sign": {"agree": 3, "disagree": 0}, "on_each_pair's_order": {"agree": 2, "disagree": 1}, "mean_difference": -1.5, "mean_absolute_difference_as_percent_of_the_mean_size": 51.9, "mean_absolute_difference_in_changes_between_members_as_percent_of_their_mean_size": 196.0}}}, {"quantity": "the energy of the whole removal from the bulk crystal, in eV", "methods_and_checks": ["A model of a step in thermal atomic layer etching. Materials and reagents are varied systematically, so this pair needn't be a known or workable etch. Each value is the energy of its equation's right side less the left, so a large positive one is a very unfavourable step. What isn't in square brackets is a gas. Each gas is the one written molecule, though some would condense or form dimers, as those of Al and Ga do strongly. Plane-wave PAW DFT, with no zero-point terms. Learned potentials proposed the structures, r²SCAN+rVV10 converged them, and any other method is a single point on those. RPBE has no dispersion term, so can put a state that dispersion binds, as it does a large adsorbed molecule, far too high. This sort missed our check against the temperatures at which chlorosilanes and TiCl₄ begin to etch fluoride powders, which tests only an order. Over 17 cases, the energy of an atom's whole removal from one flat face in r²SCAN+rVV10 put 28 of 38 like pairs (74%) in the measured order, where the mark was 75% and chance gives 50%. Those cases rest on seven slabs, and no other ligand or sort of surface was tested. With two or more ligands on the atom, one search alone can miss a far lower form. "], "members": [{"member": "MgCl₂", "note": "[Mg's share of the crystal] + Hacnac → MgCl(acnac) + HCl.", "r²SCAN+rVV10": 2.24, "HSE06-D3(BJ)": 2.34, "rev-vdW-DF2": 2.0, "RPBE": 1.22, "ωB97M-V": 2.24}, {"member": "MnCl₂", "note": "[Mn's share of the crystal] + Hacnac → MnCl(acnac) + HCl.", "r²SCAN+rVV10": 2.24, "HSE06-D3(BJ)": 2.38, "rev-vdW-DF2": 1.89, "RPBE": 1.01, "ωB97M-V": 2.36}, {"member": "NiCl₂", "note": "[Ni's share of the crystal] + Hacnac → NiCl(acnac) + HCl. In r²SCAN+rVV10 another spin of NiCl(acnac) lies within 0.3 eV, which the other methods didn't calculate and may prefer.", "r²SCAN+rVV10": 2.2, "HSE06-D3(BJ)": 2.21, "rev-vdW-DF2": 1.75, "RPBE": 0.78, "ωB97M-V": 2.24}], "agreement": {"margin": 0.03, "all methods but RPBE": {"on_each_member's_sign": {"agree": 3, "disagree": 0}, "on_each_pair's_order": {"agree": 1, "disagree": 1, "too_close_to_tell": 1}}, "all methods": {"on_each_member's_sign": {"agree": 3, "disagree": 0}, "on_each_pair's_order": {"agree": 1, "disagree": 1, "too_close_to_tell": 1}}, "HSE06-D3(BJ) against r²SCAN+rVV10": {"on_each_member's_sign": {"agree": 3, "disagree": 0}, "on_each_pair's_order": {"agree": 2, "disagree": 0, "too_close_to_tell": 1}, "mean_difference": 0.0833, "mean_absolute_difference_as_percent_of_the_mean_size": 3.7, "mean_absolute_difference_in_changes_between_members_as_percent_of_their_mean_size": null}, "rev-vdW-DF2 against r²SCAN+rVV10": {"on_each_member's_sign": {"agree": 3, "disagree": 0}, "on_each_pair's_order": {"agree": 2, "disagree": 0, "too_close_to_tell": 1}, "mean_difference": -0.347, "mean_absolute_difference_as_percent_of_the_mean_size": 15.6, "mean_absolute_difference_in_changes_between_members_as_percent_of_their_mean_size": null}, "ωB97M-V against r²SCAN+rVV10": {"on_each_member's_sign": {"agree": 3, "disagree": 0}, "on_each_pair's_order": {"agree": 1, "disagree": 0, "too_close_to_tell": 2}, "mean_difference": 0.0533, "mean_absolute_difference_as_percent_of_the_mean_size": 2.4, "mean_absolute_difference_in_changes_between_members_as_percent_of_their_mean_size": null}, "RPBE against r²SCAN+rVV10": {"on_each_member's_sign": {"agree": 3, "disagree": 0}, "on_each_pair's_order": {"agree": 2, "disagree": 0, "too_close_to_tell": 1}, "mean_difference": -1.22, "mean_absolute_difference_as_percent_of_the_mean_size": 54.9, "mean_absolute_difference_in_changes_between_members_as_percent_of_their_mean_size": null}}}]}